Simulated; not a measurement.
{"formula": "BaLaZnRuO6", "space_group": "I-4", "property": "magnetocrystalline anisotropy and orbital moments", "method": {"name": "r²SCAN with spin–orbit coupling, in the projected form, by second variation", "program": "dft", "known_error": "On insulators with first-row d³ or high-spin d⁵ ions in our tests, it missed the measured anisotropy by up to 0.35 meV per magnetic atom. On eight of those in the DFT code, second variation missed by up to 0.13 meV, which was half of that crystal's measured value, and gave the wrong sign for one with a tiny anisotropy. r²SCAN has no unique form for spins that can tilt. On 60 random magnets with small cells, in the DFT code but with older PAW data and coarser k-meshes, the spin–orbit part in its multicollinear form, which we trust less, differed from the projected form's by a median of 21%, and had the other sign for 6. In the projected form, second variation came within 10% of self-consistent runs for 56 of the 58 of those that had both."}, "notes": ["With 4d and 5d ions we have set three insulators against measurements, whose sizes are uncertain by a factor of two or three. For SrRu₂O₆ and NaOsO₃ r²SCAN gave the measured easy axis, but a smaller size, by up to about five times, or fifteen with canting left out. For (NH₄)₂ReF₆, with rubidium standing in for its ammonium, it gave about twice the size that a powder's susceptibility suggests, and the other sign.", "The anisotropy is for 0 K, and includes the dipolar energy. We haven't tested the orbital moments against measurements.", "An element's sites are numbered as they come in the structure.", "The remaining notes are on the crystal's structure and ground state.", "r²SCAN can choose the wrong magnetic order, or give one to a crystal that really has none."], "caution": "Some of these results are doubtful; see the notes after them.", "values": {"anisotropy_constant_MJ_per_m3": 0.12, "anisotropy_energy_meV_per_magnetic_atom": 0.097, "easy_axis": "[1 −0.79 0]", "hard_axis": "c", "direction_is_clear_of_the_known_error": false, "orbital_moments_μB": {"spins along [1 −0.79 0]": {"Ru": -0.013, "O1": 0.007, "O2": 0.002}, "spins along [0.79 1 0]": {"Ru": -0.012, "O1": 0.007, "O2": 0.002}}}, "structure": {"cell": {"a": 5.602, "c": 8.131}, "sites": [["Ba", "2a", 0, 0, 0], ["La", "2b", 0, 0, 0.5], ["Zn", "2c", 0, 0.5, 0.25], ["Ru", "2d", 0, 0.5, 0.75], ["O", "4f", 0, 0.5, 0.5089], ["O", "8g", 0.1961, 0.2112, 0.7329]], "relaxed_in": "r²SCAN", "starting_structure": "a calculated one from the Materials Project"}, "ground_state": {"method": "r²SCAN", "program": "dft", "energy_above_hull_meV_per_atom": 21, "magnetic_order": "antiferromagnetic"}, "notes_on_the_results": {"notes": ["In the calculated order, spins are opposed in all of the Ru–Ru pairs at 5.60 Å and in half at 5.68 Å. The real crystal's pattern can be another.", "Spin–orbit coupling is added to the collinear state by second variation. In r²SCAN the spin moments within atomic spheres are Ru ±1.55, O1 ±0.13, O2 ±0.12 μB. Without spin–orbit coupling, and on a rough k-mesh, the gap is about 1.4 eV.", "The easiest direction comes out as [1 −0.79 0]. Spins along [0.79 1 0] cost 0.097 meV per magnetic atom more, and along c, the hardest, 0.140. The barrier between the first two is K = 0.122 MJ/m³. In our tests on insulators semilocal functionals have missed by as much as this K, so which direction is easiest is in some doubt. The order has less symmetry than the crystal, and this is for the domain whose spins are reversed by the shortest step along [1 −1 1] and kept by that along [111].", "In meV per magnetic atom, the energy along [0.79 1 0] less that along [1 −0.79 0] is made of +0.108 from spin–orbit coupling in second variation and −0.011 from the dipolar fields between the atoms (without a sample's shape). Half the change in each element's spin–orbit energy is Ba +0.010, La +0.005, Zn +0.000, Ru +0.088, O +0.003. That splits what two elements cause together equally between them, and would add up to the first part if second order were exact.", "Orbital moments are means over a site's atoms, projected on orthogonalised (Löwdin) atomic orbitals, in second variation, and positive where parallel to the atom's spin.", "The dipolar part is summed over the spin density of the run without spin–orbit coupling. It leaves out each atom's field on itself, taking an atom to be all the points that lie nearest to it.", "In its projected form, r²SCAN sees the spin density only along the direction that is being tested, so a tilt of the spins away from that direction has no exchange field.", "The finest k-mesh has 256 points, with a smearing of 0.05 eV. The directions are compared by their free energies at that smearing. The PAW data and the cutoff, of 594 eV, are the defaults of the DFT code.", "The remaining notes are on the crystal's structure and ground state.", "Without a U, the gap in r²SCAN of a compound with moments on an open d shell can be several times too narrow.", "The ground state leaves out spin–orbit coupling, which is strong on Ru, and can change or remove the moments, and with them the order and any gap."]}, "run_times": {"this_property": ["r²SCAN single point (20 atoms, 32 k-points, spin-polarised): 36 s on 4 vCPUs (Intel Xeon).", "NumPy and SciPy, dipolar sum over the spin density: 15 s on 4 vCPUs (Intel Xeon).", "r²SCAN single point with force-theorem magnetic anisotropy, continued from the converged state, 2 runs (20 atoms, 32 k-points, spin-polarised): 96 s and 5.5 min (256-point k-mesh for the non-self-consistent bands) on 4 vCPUs (Intel Xeon).", "Together these used 32 vCPU-minutes."]}}